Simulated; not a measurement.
{"formula": "Zn", "space_group": "P6_3/mmc", "property": "sound speeds, the Debye temperature, and rough estimates of the thermal conductivity", "method": {"name": "Christoffel's equation for sound, starting from the crystal as relaxed in optB88-vdW", "program": "VASP 6.6.1", "run_in": "optB88-vdW", "by_quantity": ["Debye temperature, longitudinal speed of sound, transverse speed of sound: optB88-vdW, from the elastic constants"], "in_general": "The elastic constants, from strained cells in the ground state's own method, give the speeds and the Debye temperature. Cahill's model gives the conductivity of a glass, and Slack's formula a rough one for the crystal, with no scattering calculated and the anharmonicity guessed from Poisson's ratio. In our test on 51 measured crystals, with r²SCAN's elastic constants, Slack's was typically off by a factor of 2.6, either way. The ground state's own program gives the stresses. Our own scripts fit the elastic constants to them, and apply the published formulas."}, "structure": {"cell": {"a": 2.608, "c": 5.293}, "sites": [["Zn", "2c", "1/3", "2/3", 0.25]], "relaxed_in": "optB88-vdW", "starting_structure": "a measured one from the Crystallography Open Database"}, "values": {"longitudinal_sound_speed_of_a_polycrystal_in_km/s": 3.88, "shear_sound_speed_of_a_polycrystal_in_km/s": 2.21, "Debye_mean_of_the_sound_speeds_in_km/s": 2.3, "highest_sound_speed_in_any_direction_in_km/s": 5.02, "lowest_sound_speed_in_any_direction_in_km/s": 1.76, "acoustic_impedance_of_a_polycrystal_in_MRayl": 27.0, "Debye_temperature_from_the_elastic_constants_in_K": 274, "least_lattice_thermal_conductivity_at_300_K_by_Cahill's_model_in_W/(m_K)": 0.7, "lattice_thermal_conductivity_at_300_K_by_Slack's_formula_in_W/(m_K)": null}, "notes_on_the_results": {"notes": ["Sound, from the elastic constants by VASP's optB88-vdW: in a polycrystal 3.88 km/s lengthwise and 2.21 in shear, from a bulk modulus of 59.2 GPa, a shear modulus of 34.0 GPa and a density of 6.96 g/cm³. Its acoustic impedance is 27.0 MRayl.", "The three waves' speeds in km/s are 5.02, 2.99 and 1.76 along a; 2.65, 1.76 and 1.76 along c. Over all directions they range from 1.76 to 5.02.", "Debye temperature: 274 K, from a mean speed of 2.30 km/s, which is over the single crystal's directions and weights the slowest waves most.", "Cahill's model gives 0.70 W/(m K) at 300 K for the conductivity that its lattice would have as a glass, which is roughly the least that it could have.", "In optB88-vdW it is a metal, whose electrons carry and scatter heat, so Slack's estimate is left out."]}, "run_times": {"this_calculation": ["The learned potential PET-OMat, finite-difference Hessian to precondition DFT's relaxation, 4 runs (2 atoms): 1 to 9 s each on 4 vCPUs (AMD EPYC), summing to 20 s.", "VASP, optB88-vdW relaxation in a fixed cell for the elastic constants, 4 runs (2 atoms, 15,376 k-points): from 40 s (1 step) to 4.0 min (2 steps) on 16 vCPUs (AMD EPYC), summing to 11 min.", "Together these used 3.0 vCPU-hours."]}}